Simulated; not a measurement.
{"film": "borosilicate glass with four B to 15 Si", "guest": "In", "charge": "+1", "method": "Plane-wave PAW DFT in our DFT code, at Γ, in fixed periodic cells with one added atom of the guest. Many starts were proposed by a learned potential, and r²SCAN found every structure here, with a cutoff of 330 eV, coarse grids and a held total spin. Energies are single points at those structures, with a free spin and the program's search for lower electronic states, in r²SCAN, r²SCAN+rVV10 and PBEsol at 570 eV, and in HSE06 and DD-PBE0 at 510 eV. (The cutoffs are smooth, and the program's warnings quote their upper ends, 10% higher.) Another method may prefer another site, spin or path than r²SCAN's. DD-PBE0 is PBE0 with 1/ε∞ of exact exchange, here 0.47. A full shell with a wide gap was tested for a magnetic state only in r²SCAN. There is no spin–orbit coupling, and no thermal or zero-point term. A cell's highest filled and lowest empty Kohn–Sham levels are given where they lie at the guest, shifted for its images, which can put them outside the gap.", "cells": "The film is modelled by 5 periodic cells, with no surface, which were chosen from 12 for a low energy and a wide gap. Each was built from chosen groups, with no dangling bond, by Wooten, Winer and Weaire's bond switching on our own rough springs, at a chosen 2.12 g/cm³, so its chemistry is assumed, and a deposited film has more defects. The learned potential PET-MAD-S 1.6 then relaxed each, with or without a brief anneal, and kept whichever of 40 or more local disturbances lowered it, and r²SCAN+rVV10 relaxed it to zero stress. This record uses 2 of them.", "check_against_measurements": "This film and charge haven't been checked. In the method's main check, which it missed, singly charged ions' barriers in SiO₂ and As₂Se₃ were about a quarter too low. Six looser comparisons were from 56% too low to 31% too high, and four disputed or doubtful measurements were missed by factors of 2 to 9.", "known_errors": "Cells' barriers scatter by a median 21% of their mean. A missed chain leaves a barrier too high, and a missed site too low. Searched twice as hard from another seed, 11 barriers under 2.8 eV moved by a mean of 7% (37% at worst). Higher ones are usually too high: 11 moved by a mean of 12% (39% at worst), mostly downwards. The RPA, at r²SCAN's structures, differed from 113 full shells' barriers by a mean of 4%, and VASP's r²SCAN from 14 barriers by 1%. In cells four times as large, 9 barriers at charge +1 moved by a mean of 1.4%, and 3 other saddles weren't found again. Real films have rarer and deeper traps, and other defects, than a few small cells do.", "film_alone": {"atoms_in_a_cell": {"Si": 30, "B": 8, "O": 72}, "density_g_per_cm3": 2.11, "r²SCAN_permittivity_at_Γ_as_a_median_of_three_cells": {"static": 3.62, "optical": 2.11}, "gap_at_Γ_eV": {"r²SCAN": 6.36, "r²SCAN+rVV10": 6.22, "PBEsol": 5.68, "HSE06": 7.48, "DD-PBE0": 10.54}}, "definitions": "A cell's barrier is the highest top on the lowest chain of hops found that takes the guest from its lowest site to a site at least 10 Å away, and counts from the lowest site. The search, in r²SCAN, pulled the guest from the low sites in many directions, ran elastic bands between some of them, converged the saddles that mattered, and relaxed to both sides of each. The other methods were run only at the first site and r²SCAN's one or two highest tops, so they can miss their own highest. It's that atom's own barrier, with no field and no other defect. The charge is the whole cell's, and the barrier has no correction for its images. The film's strain energy is that of its atoms as they stand, with the guest taken away, over the untouched film. Its lasting change compares the last site with the first, each emptied and relaxed. Two of the film's atoms count as bonded up to 0.33 Å over their covalent radii's sum, unless both are Si, Ge, B or P and they share two or more N, O or C neighbours. A bond is listed as broken or made only if their distance also changes by over 0.5 Å, and a metal's contacts with metals, Si or Ge aren't listed.", "this_charge's_mean_energy_over_the_stablest_at_mid-gap_eV": {"r²SCAN": 0.0, "HSE06": 0.0}, "mean_barrier_eV": {"r²SCAN": 0.79, "r²SCAN+rVV10": 0.77, "PBEsol": 0.69, "HSE06": 0.81, "DD-PBE0": 0.79}, "methods_spread_percent_of_r²SCAN's": 15, "methods_agree_on_the_cells'_order": true, "rates": {"about": "log₁₀ of the rate a second of such a move, from each method's mean barrier, with an assumed prefactor of 10¹³ a second, no field, and the film and the charge unchanged. An error of 0.2 eV is 1.5 powers of ten at 400 °C.", "100 °C": {"r²SCAN": 2.3, "r²SCAN+rVV10": 2.6, "PBEsol": 3.7, "HSE06": 2.1, "DD-PBE0": 2.3, "r²SCAN's_slowest_and_fastest_cells": [-4.7, 9.5]}, "400 °C": {"r²SCAN": 7.1, "r²SCAN+rVV10": 7.2, "PBEsol": 7.8, "HSE06": 6.9, "DD-PBE0": 7.1, "r²SCAN's_slowest_and_fastest_cells": [3.2, 11.1]}}, "by_cell": {"cell 1": {"search": "147 pulls and 4 bands met 17 sites and 4 converged saddles, in 4,472 force calls, of which the last 3,715 gained little or nothing.", "barrier_eV": {"r²SCAN": 0.26, "r²SCAN+rVV10": 0.26, "PBEsol": 0.27, "HSE06": 0.24, "DD-PBE0": 0.24}, "r²SCAN": {"lowest_site": {"film's_bonds_changed": "none", "neighbours_Å": "none (the nearest is O at 2.72)", "guest's_Bader_charge_e": 0.93, "cell's_moment_μB": 0, "highest_filled_level": {"over_the_film's_valence_edge_eV": -0.58, "share_on_the_guest": 0.54}, "lowest_empty_level": {"over_the_film's_valence_edge_eV": 4.56, "share_on_the_guest": 0.62}, "film's_strain_energy_eV": 0.25, "atoms_within_3.6_Å_of_the_guest_xyz": "O 0.76 -2.58 0.42; O -0.85 2.67 0.91; O -2.68 1.26 -0.37; O 2.34 0.98 1.65; O -0.37 1.76 -2.59; O -3.00 -1.22 -0.18; O 2.13 1.48 -2.03; O 2.79 -1.54 1.05; B 2.13 -2.64 0.61; Si -2.13 2.75 -0.09; Si 1.05 1.21 -3.17; O 0.99 -0.39 -3.43"}, "highest_top": {"distance_from_the_lowest_site_Å": 10.2, "film's_bonds_changed_since_then": "none", "neighbours_Å": "O 2.52", "guest's_Bader_charge_e": 0.92, "cell's_moment_μB": 0, "highest_filled_level": {"over_the_film's_valence_edge_eV": -0.82, "share_on_the_guest": 0.52}, "lowest_empty_level": {"over_the_film's_valence_edge_eV": 4.21, "share_on_the_guest": 0.64}, "film's_strain_energy_eV": 0.26, "atoms_within_3.6_Å_of_the_guest_xyz": "O -0.27 2.50 0.01; O -1.70 -0.38 -2.45; O 0.98 -2.79 -0.76; O 0.09 -2.64 1.71; O 1.28 2.09 2.11; O -1.64 -2.84 -0.19; Si -0.17 -3.31 0.27; Si 0.19 3.11 1.49; B -0.78 -1.13 -3.17; O -3.45 -0.92 0.12; O 3.23 -1.53 -0.24"}, "hops": [{"top_eV": 0.19, "neighbours_at_the_top_Å": "O 2.66", "next_site_eV": 0.06, "neighbours_there_Å": "O 2.65", "guest_moves_Å": 5.7, "film's_largest_move_Å": 0.2, "lesser_sites_passed": 1}, {"top_eV": 0.12, "neighbours_at_the_top_Å": "none (the nearest is O at 2.74)", "next_site_eV": 0.03, "neighbours_there_Å": "none (the nearest is O at 2.77)", "guest_moves_Å": 2.7, "film's_largest_move_Å": 0.1}, {"top_eV": 0.26, "neighbours_at_the_top_Å": "O 2.52", "next_site_eV": 0.22, "neighbours_there_Å": "O 2.66", "guest_moves_Å": 5.0, "film's_largest_move_Å": 0.1, "lesser_sites_passed": 1}], "film's_bonds_changed_at_the_end": "none", "lasting_change_in_the_film_eV": 0.0}}, "cell 2": {"search": "51 pulls and 2 bands met 18 sites and 7 converged saddles, in 2,900 force calls, until nothing was left to try.", "barrier_eV": {"r²SCAN": 1.31, "r²SCAN+rVV10": 1.29, "PBEsol": 1.12, "HSE06": 1.38, "DD-PBE0": 1.34}, "r²SCAN": {"lowest_site": {"film's_bonds_changed": "none", "neighbours_Å": "none (the nearest is O at 2.68)", "guest's_Bader_charge_e": 0.92, "cell's_moment_μB": 0, "highest_filled_level": {"over_the_film's_valence_edge_eV": -0.66, "share_on_the_guest": 0.54}, "lowest_empty_level": {"over_the_film's_valence_edge_eV": 4.79, "share_on_the_guest": 0.58}, "film's_strain_energy_eV": 0.26, "atoms_within_3.6_Å_of_the_guest_xyz": "O 2.21 0.86 -1.25; O -1.62 0.37 -2.28; O 1.66 -1.93 1.73; O -0.76 3.09 0.35; O 1.04 -3.07 -0.44; B 1.99 1.39 -2.52; O -0.90 2.63 -2.21; O -2.16 -2.13 -1.90; O 1.25 -1.93 -2.76; O 3.49 0.05 0.84; B -1.40 1.58 -2.92; O -2.82 -2.21 0.36"}, "highest_top": {"distance_from_the_lowest_site_Å": 2.6, "film's_bonds_changed_since_then": "none", "neighbours_Å": "O 2.59, O 2.63, O 2.64", "guest's_Bader_charge_e": 0.9, "cell's_moment_μB": 0, "highest_filled_level": {"over_the_film's_valence_edge_eV": 0.06, "share_on_the_guest": 0.58}, "lowest_empty_level": {"over_the_film's_valence_edge_eV": 4.62, "share_on_the_guest": 0.62}, "film's_strain_energy_eV": 0.72, "atoms_within_3.6_Å_of_the_guest_xyz": "O 1.24 -1.76 -1.44; O -0.17 1.40 2.22; O -2.31 1.00 0.78; O -2.23 0.45 -1.73; O 1.14 0.27 -2.62; B 0.88 -1.06 -2.57; O 1.96 -0.12 2.40; Si -1.79 1.47 2.24; Si -2.76 1.56 -0.68; O 2.21 -2.25 0.94; Si 2.61 -2.00 -0.58; Si 1.34 1.31 2.85"}, "hops": [{"top_eV": 1.31, "neighbours_at_the_top_Å": "O 2.59, O 2.63, O 2.64", "next_site_eV": 0.86, "neighbours_there_Å": "O 2.64", "guest_moves_Å": 4.1, "film's_largest_move_Å": 0.3}, {"top_eV": 1.26, "neighbours_at_the_top_Å": "O 2.60, O 2.62", "next_site_eV": 0.01, "neighbours_there_Å": "none (the nearest is O at 2.75)", "guest_moves_Å": 5.8, "film's_largest_move_Å": 0.4, "lesser_sites_passed": 2}, {"top_eV": 0.38, "neighbours_at_the_top_Å": "none (the nearest is O at 2.75)", "next_site_eV": 0.22, "neighbours_there_Å": "O 2.62", "guest_moves_Å": 4.1, "film's_largest_move_Å": 0.2}, {"top_eV": 0.59, "neighbours_at_the_top_Å": "none (the nearest is O at 2.69)", "next_site_eV": 0.43, "neighbours_there_Å": "O 2.64", "guest_moves_Å": 5.5, "film's_largest_move_Å": 0.2, "lesser_sites_passed": 1}], "film's_bonds_changed_at_the_end": "none", "lasting_change_in_the_film_eV": 0.0}}}, "run_times": ["further relaxations at one charge, in r²SCAN at the searches' cutoff, in our DFT code, 2 runs (111 atoms): 2,631 to 2,657 s each on 8 vCPUs (Intel Xeon).", "a stretch of the search for hops, in r²SCAN at the searches' cutoff, in our DFT code, 3 runs (111 atoms): 1,964 to 7,365 s each on 16 vCPUs (Intel Xeon).", "single points in r²SCAN, with the search for lower states, in our DFT code, 5 runs (110 to 111 atoms): 103 to 848 s each on 8 vCPUs (AMD EPYC, Intel Xeon).", "single points in r²SCAN, then r²SCAN+rVV10, then PBEsol, with the search for lower states, in our DFT code, 6 runs (111 atoms): 59 to 225 s each on 8 vCPUs (AMD EPYC, Intel Xeon).", "single points in HSE06, then DD-PBE0, with the search for lower states, in our DFT code, 6 runs (111 atoms): 15 to 28 s each on one H100.", "relaxations of the film with the guest taken out, in r²SCAN at the searches' cutoff, in our DFT code, 2 runs (110 atoms): 205 to 633 s each on 4 vCPUs (AMD EPYC 9755, Intel Xeon)."]}